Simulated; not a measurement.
{"series": "A free film of a compound in the phase monoclinic (P2₁/c) with (110) faces, 12 layers of cations thick, at its crystal's own lattice, bare", "what_changes": "the compound", "about": "These values are gathered from the members' own records, and the series may have further members that aren't given here. A pair of members is compared in the methods that have both. The methods disagree on it if two put it in opposite orders, each by more than any stated margin, and it's otherwise too close to tell if one is within that margin. Signs are counted likewise. A percentage is null where the mean size is within the margin. Agreement between methods doesn't show that they're right.", "quantities": [{"quantity": "the mean surface energy of its two faces, in J/m²", "methods_and_checks": ["Single points, in VASP unless another code is named, on r²SCAN+rVV10 structures that the learned potential PET-MAD searched, at 0 K with static nuclei. One-shot HSE06 is HSE06's energy and levels on r²SCAN+rVV10's orbitals, without self-consistency. r²SCAN+rVV10's bare surface energies, as means over Wulff shapes, against 17 measured on oxides, nearly all by calorimetry on powders: 28% off on average (our mark is 25%), and 7 are too large in size; the changes between them are 79% off (mark 50%), and 37 of 49 go the right way. This missed our marks. The measurements disagree too: monoclinic ZrO2 has 3.45 J/m² by its heat of solution (Radha et al., 2009), and 1.93 by that of adsorbing water (Drazin and Castro, 2015). r²SCAN+rVV10's shifts of the outer atoms, against 18 from diffraction on TiO2, Al2O3, MgO and ZnO: 64% off on average (our mark is 40%), and 12 are too large in size; 16 of 18 have the right sign. This missed our marks. A search with twice the effort, from another seed, found a lower form, by over 0.02 J/m², in 0 of 40 bare films that keep their phase. The largest gain was 0.00 J/m², or 0% of their mean surface energy. The records give the forms so found, but a film with no such start may have missed as much."], "members": [{"member": "HfO2", "r²SCAN+rVV10": 1.904, "r²SCAN": 1.664, "PBEsol": 1.532, "LDA": 1.723, "one-shot HSE06": 1.516}, {"member": "ZrO2", "r²SCAN+rVV10": 1.716, "r²SCAN": 1.495, "PBEsol": 1.375, "LDA": 1.565, "one-shot HSE06": 1.375}, {"member": "Hf0.5Zr0.5O2", "r²SCAN+rVV10": 1.808, "r²SCAN": 1.578, "PBEsol": 1.453, "LDA": 1.643, "one-shot HSE06": 1.445}], "agreement": {"margin": 0.02, "all methods": {"on_each_member's_sign": {"agree": 3, "disagree": 0}, "on_each_pair's_order": {"agree": 3, "disagree": 0}}, "r²SCAN against r²SCAN+rVV10": {"on_each_member's_sign": {"agree": 3, "disagree": 0}, "on_each_pair's_order": {"agree": 3, "disagree": 0}, "mean_difference": -0.23, "mean_absolute_difference_as_percent_of_the_mean_size": 12.7, "mean_absolute_difference_in_changes_between_members_as_percent_of_their_mean_size": 10.1}, "PBEsol against r²SCAN+rVV10": {"on_each_member's_sign": {"agree": 3, "disagree": 0}, "on_each_pair's_order": {"agree": 3, "disagree": 0}, "mean_difference": -0.356, "mean_absolute_difference_as_percent_of_the_mean_size": 19.7, "mean_absolute_difference_in_changes_between_members_as_percent_of_their_mean_size": 16.5}, "LDA against r²SCAN+rVV10": {"on_each_member's_sign": {"agree": 3, "disagree": 0}, "on_each_pair's_order": {"agree": 3, "disagree": 0}, "mean_difference": -0.166, "mean_absolute_difference_as_percent_of_the_mean_size": 9.2, "mean_absolute_difference_in_changes_between_members_as_percent_of_their_mean_size": 16.0}, "one-shot HSE06 against r²SCAN+rVV10": {"on_each_member's_sign": {"agree": 3, "disagree": 0}, "on_each_pair's_order": {"agree": 3, "disagree": 0}, "mean_difference": -0.364, "mean_absolute_difference_as_percent_of_the_mean_size": 20.1, "mean_absolute_difference_in_changes_between_members_as_percent_of_their_mean_size": 25.0}}}, {"quantity": "the film's energy over the compound's usual crystal, in meV per cation", "methods_and_checks": ["Single points, in VASP unless another code is named, on r²SCAN+rVV10 structures that the learned potential PET-MAD searched, at 0 K with static nuclei. One-shot HSE06 is HSE06's energy and levels on r²SCAN+rVV10's orbitals, without self-consistency. r²SCAN+rVV10's bare surface energies, as means over Wulff shapes, against 17 measured on oxides, nearly all by calorimetry on powders: 28% off on average (our mark is 25%), and 7 are too large in size; the changes between them are 79% off (mark 50%), and 37 of 49 go the right way. This missed our marks. The measurements disagree too: monoclinic ZrO2 has 3.45 J/m² by its heat of solution (Radha et al., 2009), and 1.93 by that of adsorbing water (Drazin and Castro, 2015). r²SCAN+rVV10's shifts of the outer atoms, against 18 from diffraction on TiO2, Al2O3, MgO and ZnO: 64% off on average (our mark is 40%), and 12 are too large in size; 16 of 18 have the right sign. This missed our marks. A search with twice the effort, from another seed, found a lower form, by over 0.02 J/m², in 0 of 40 bare films that keep their phase. The largest gain was 0.00 J/m², or 0% of their mean surface energy. The records give the forms so found, but a film with no such start may have missed as much."], "members": [{"member": "HfO2", "r²SCAN+rVV10": 375.0, "r²SCAN": 327.8, "PBEsol": 301.8, "LDA": 339.4, "one-shot HSE06": 298.7}, {"member": "ZrO2", "r²SCAN+rVV10": 344.0, "r²SCAN": 299.7, "PBEsol": 275.6, "LDA": 313.7, "one-shot HSE06": 275.6}, {"member": "Hf0.5Zr0.5O2", "r²SCAN+rVV10": 359.6, "r²SCAN": 313.9, "PBEsol": 288.8, "LDA": 326.6, "one-shot HSE06": 287.3}], "agreement": {"margin": 3.0, "all methods": {"on_each_member's_sign": {"agree": 3, "disagree": 0}, "on_each_pair's_order": {"agree": 3, "disagree": 0}}, "r²SCAN against r²SCAN+rVV10": {"on_each_member's_sign": {"agree": 3, "disagree": 0}, "on_each_pair's_order": {"agree": 3, "disagree": 0}, "mean_difference": -45.7, "mean_absolute_difference_as_percent_of_the_mean_size": 12.7, "mean_absolute_difference_in_changes_between_members_as_percent_of_their_mean_size": 9.4}, "PBEsol against r²SCAN+rVV10": {"on_each_member's_sign": {"agree": 3, "disagree": 0}, "on_each_pair's_order": {"agree": 3, "disagree": 0}, "mean_difference": -70.8, "mean_absolute_difference_as_percent_of_the_mean_size": 19.7, "mean_absolute_difference_in_changes_between_members_as_percent_of_their_mean_size": 15.5}, "LDA against r²SCAN+rVV10": {"on_each_member's_sign": {"agree": 3, "disagree": 0}, "on_each_pair's_order": {"agree": 3, "disagree": 0}, "mean_difference": -33.0, "mean_absolute_difference_as_percent_of_the_mean_size": 9.2, "mean_absolute_difference_in_changes_between_members_as_percent_of_their_mean_size": 17.1}, "one-shot HSE06 against r²SCAN+rVV10": {"on_each_member's_sign": {"agree": 3, "disagree": 0}, "on_each_pair's_order": {"agree": 3, "disagree": 0}, "mean_difference": -72.3, "mean_absolute_difference_as_percent_of_the_mean_size": 20.1, "mean_absolute_difference_in_changes_between_members_as_percent_of_their_mean_size": 25.5}}}, {"quantity": "the film's gap, in eV", "methods_and_checks": ["Single points, in VASP unless another code is named, on r²SCAN+rVV10 structures that the learned potential PET-MAD searched, at 0 K with static nuclei. One-shot HSE06 is HSE06's energy and levels on r²SCAN+rVV10's orbitals, without self-consistency. The crystals' ionisation energies in HSE06, one-shot or self-consistent, against 9 from photoemission on oxides and GaN: 7% off on average (our mark is 10%), and 3 are too large in size; the changes between them are 71% off (mark 50%), and 24 of 27 go the right way. This missed our marks. A search with twice the effort, from another seed, found a lower form, by over 0.02 J/m², in 0 of 40 bare films that keep their phase. The largest gain was 0.00 J/m², or 0% of their mean surface energy. The records give the forms so found, but a film with no such start may have missed as much. One-shot gaps are wider than self-consistent ones by 10% in TiO2, 32% in CeO2, and within 5% of them in our other compounds that had both."], "members": [{"member": "HfO2", "r²SCAN+rVV10": 4.31, "one-shot HSE06": 5.32}, {"member": "ZrO2", "r²SCAN+rVV10": 4.15, "one-shot HSE06": 5.32}, {"member": "Hf0.5Zr0.5O2", "r²SCAN+rVV10": 4.06, "one-shot HSE06": 5.16}], "agreement": {"margin": 0.05, "one-shot HSE06 against r²SCAN+rVV10": {"on_each_member's_sign": {"agree": 3, "disagree": 0}, "on_each_pair's_order": {"agree": 2, "disagree": 0, "too_close_to_tell": 1}, "mean_difference": 1.09, "mean_absolute_difference_as_percent_of_the_mean_size": 26.2, "mean_absolute_difference_in_changes_between_members_as_percent_of_their_mean_size": 64.0}}}, {"quantity": "the crystal's ionisation energy through the film's faces, as their mean, in eV", "methods_and_checks": ["Single points, in VASP unless another code is named, on r²SCAN+rVV10 structures that the learned potential PET-MAD searched, at 0 K with static nuclei. One-shot HSE06 is HSE06's energy and levels on r²SCAN+rVV10's orbitals, without self-consistency. The crystals' ionisation energies in HSE06, one-shot or self-consistent, against 9 from photoemission on oxides and GaN: 7% off on average (our mark is 10%), and 3 are too large in size; the changes between them are 71% off (mark 50%), and 24 of 27 go the right way. This missed our marks. A search with twice the effort, from another seed, found a lower form, by over 0.02 J/m², in 0 of 40 bare films that keep their phase. The largest gain was 0.00 J/m², or 0% of their mean surface energy. The records give the forms so found, but a film with no such start may have missed as much. One-shot gaps are wider than self-consistent ones by 10% in TiO2, 32% in CeO2, and within 5% of them in our other compounds that had both."], "members": [{"member": "HfO2", "r²SCAN+rVV10": 6.22, "one-shot HSE06": 6.95}, {"member": "ZrO2", "r²SCAN+rVV10": 6.12, "one-shot HSE06": 6.85}, {"member": "Hf0.5Zr0.5O2", "r²SCAN+rVV10": 6.16, "one-shot HSE06": 6.9}], "agreement": {"margin": 0.05, "one-shot HSE06 against r²SCAN+rVV10": {"on_each_member's_sign": {"agree": 3, "disagree": 0}, "on_each_pair's_order": {"agree": 1, "disagree": 0, "too_close_to_tell": 2}, "mean_difference": 0.733, "mean_absolute_difference_as_percent_of_the_mean_size": 11.9, "mean_absolute_difference_in_changes_between_members_as_percent_of_their_mean_size": 10.0}}}, {"quantity": "the mean surface stress, in N/m", "methods_and_checks": ["Single points, in VASP unless another code is named, on r²SCAN+rVV10 structures that the learned potential PET-MAD searched, at 0 K with static nuclei. One-shot HSE06 is HSE06's energy and levels on r²SCAN+rVV10's orbitals, without self-consistency. It hasn't been checked against measurements. A search with twice the effort, from another seed, found a lower form, by over 0.02 J/m², in 0 of 40 bare films that keep their phase. The largest gain was 0.00 J/m², or 0% of their mean surface energy. The records give the forms so found, but a film with no such start may have missed as much."], "members": [{"member": "HfO2", "r²SCAN+rVV10": -0.33}, {"member": "ZrO2", "r²SCAN+rVV10": -0.55}, {"member": "Hf0.5Zr0.5O2", "r²SCAN+rVV10": -0.45}]}]}